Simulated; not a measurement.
{"formula": "PdAl7", "space_group": "Cmcm", "property": "plasma frequency and Fermi velocity", "method": {"name": "r²SCAN", "program": "The DFT code and BoltzTraP2 26.3.1", "known_error": "In our tests on 28 metals, its plasma frequencies missed the measured ones by 13% in the median and were mostly too high, most of all in the magnets Fe and FeSn, at 1.7 and 2.6 times the measured."}, "notes": ["BoltzTraP2 interpolated the bands from 2791 irreducible k-points. The sums over the Fermi surface are at 300 K, without spin–orbit coupling. The plasma frequency is Drude's, unscreened. All electrons are taken to have one mean free path λ, which isn't calculated. Correlations that make electrons heavier are left out."], "structure": {"cell": {"a": 2.885, "b": 10.246, "c": 16.927}, "sites": [["Pd", "4c", 0, 0.1485, 0.25], ["Al", "4c", 0, 0.423, 0.25], ["Al", "8f", 0, 0.0234, 0.1139], ["Al", "8f", 0, 0.2394, 0.6401], ["Al", "8f", 0, 0.3643, 0.0099]], "relaxed_in": "r²SCAN", "starting_structure": "a calculated one from the Open Quantum Materials Database"}, "values": {"plasma_frequency_eV": 7.01, "rms_fermi_velocity_1e5_m_per_s": 9.37, "resistivity_times_mean_free_path_1e-16_ohm_m2": 10.2, "lowest_plasma_frequency_eV": 6.84, "highest_plasma_frequency_eV": 7.25, "resistivity_times_mean_free_path_along_best_axis_1e-16_ohm_m2": 9.71, "resistivity_times_mean_free_path_along_worst_axis_1e-16_ohm_m2": 10.7}, "ground_state": {"method": "r²SCAN", "program": "dft", "energy_above_hull_meV_per_atom": 80, "magnetic_order": "none"}, "notes_on_the_results": {"notes": ["The plasma frequency is 7.25 eV along b, 6.92 along a and 6.84 along c, with a root mean square of 7.01. On their own k-mesh, these sums have 0.33 states per eV and atom at the Fermi level.", "The resistivity times λ is 9.71 × 10⁻¹⁶ Ω m² along b, 10.3 along a and 10.7 along c, with a harmonic mean of 10.2."]}, "run_times": {"this_property": ["r²SCAN single point with band energies, 11 runs (16 atoms, 216 k-points): from 10 s (bands at 88 k-points) to 27 s (bands at 1,104 k-points) on 16 vCPUs (AMD EPYC), summing to 3.3 min.", "BoltzTraP2, band interpolation and Boltzmann transport, 5 runs (16 atoms, 11 bands): from 14 s (88 irreducible k-points) to 69 s (2,791 irreducible k-points) on 4 vCPUs (AMD EPYC), summing to 2.4 min.", "Together these used 62 vCPU-minutes."]}}